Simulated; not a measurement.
{"formula": "CaC2", "space_group": "I4/mmm", "property": "relaxed structure and ground state", "method": {"name": "revPBE", "program": "dft", "in_general": "The crystal is relaxed with density functional theory in a plane-wave PAW code, using revPBE, a GGA functional, with spin. DFT starts from a learned potential's guess (PET-MAD or PET-OMat) where that lies near the starting structure, and from the starting structure too where the guess goes far. A few collinear magnetic orders are tried wherever a moment survives, and the relaxation keeps the starting symmetry unless such an order lowers it. All this is at 0 K, for perfectly ordered crystals, without zero-point energy, spin–orbit coupling, a Hubbard U or long-range dispersion forces."}, "structure": {"cell": {"a": 3.946, "c": 6.433}, "sites": [["Ca", "2a", 0, 0, 0], ["C", "4e", 0, 0, 0.4018]], "relaxed_in": "revPBE", "starting_structure": "a calculated one from the Materials Project", "before_relaxation": {"space_group": "I4/mmm", "cell": {"a": 3.869, "c": 6.404}, "sites": [["Ca", "2a", 0, 0, 0], ["C", "4e", 0, 0, 0.4021]]}}, "values": {"volume_Å3_per_atom": 16.7, "density_g_per_cm3": 2.13, "formation_energy_eV_per_atom": 0.005, "band_gap_eV": 1.56, "least_direct_gap_eV": 2.53, "magnetic_order": "none"}, "notes_on_the_results": {"notes": ["Relaxed CaC₂: space group I4/mmm, 3 atoms in the primitive cell, 16.70 Å³ per atom, 2.13 g/cm³", "Neighbours: Ca has 10 C (2 at 2.58 and 8 at 2.86 Å). C has 1 C at 1.26 Å and 5 Ca (1 at 2.58 and 4 at 2.86 Å). The shortest Ca–Ca distance is 3.95 Å.", "Formation energy: 0.005 eV per atom, from fcc Ca (space group Fm-3m) and graphite (space group P6_3/mmc).", "Magnetism: no moments survive from a start with parallel spins.", "Band gap (revPBE): 1.56 eV, indirect, from a point near k = (0, 0, 0.83) to the zone-boundary point k = (0.5, 0.5, 0). The least direct gap is 2.53 eV, at the zone-boundary point k = (0.5, 0.5, 0). Here k is in the reciprocal axes of the conventional cell."]}, "run_times": {"this_calculation": ["revPBE single point, 2 runs (3 atoms): 3 s (800 k-points) and 4 s (200 k-points, spin-polarised) on 4 vCPUs (Intel Xeon).", "revPBE relaxation (3 atoms, 200 k-points, 6 steps): 3 s on 4 vCPUs (Intel Xeon).", "revPBE single point with band energies, 2 runs (3 atoms, 200 k-points): 2 s (bands at 17 k-points) and 4 s (bands at 105 k-points) on 4 vCPUs.", "Together these used 64 vCPU-seconds."]}}